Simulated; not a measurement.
{"formula": "Hf3V3N", "space_group": "Fd-3m", "property": "orbital make-up of the electronic states", "method": {"name": "r²SCAN, with Löwdin's projections of the states", "program": "our DFT code", "known_error": "In our tests on 61 crystals, our DFT code and VASP agreed within 0.05 eV on a centre and 1 point on a share nine times in ten, but another choice of orbitals often changes a share by 10 to 60% of itself, and typically moves a centre by 0.1 eV, or by 0.3 for an early metal's d and 0.7 for a metal's p."}, "notes": ["Our DFT code projects the states on free atoms' orbitals, made orthogonal by Löwdin's method, and our own script averages over energy, so counts and shares are approximate.", "A shell's centre is the mean energy of the middle 80% of its filled states, over all its element's atoms, and its marks are the means around their 10% and 90% points. Its count includes its share of the bonds, so a formally empty shell has one too.", "What a shell has below the lowest energy that is counted, as in the 2s bands of N, O and F, is left out, so its count can be short.", "Energies are from the Fermi level, and states are counted down to −12 eV. A shell may have gaps between its marks, so its centre is a mean and needn't be a level. Weight in a distant band can pull a mark far out, and the centre too.", "Densities of states are of both spins, and are converged to about 5%, except beside narrow peaks and in dips. Those at the Fermi level are averaged over about 0.1 eV, so beside a steep edge they take in its tail.", "The rest of the states lies in shells that aren't named, such as most elements' outer s, or in no orbital, as between the atoms. Most metals' empty p shells aren't projected on, so their neighbours' counts and shares take in part of that weight.", "These states are calculated without spin–orbit coupling, which would split Hf 5d.", "The remaining notes are on the crystal's structure and ground state.", "r²SCAN can give a metal moments that are too large, or that the real one lacks, and can choose the wrong order."], "caution": "The crystal's structure or ground state is in some doubt; see the notes after the results.", "structure": {"origin_choice": 2, "cell": {"a": 12.041}, "sites": [["Hf", "48f", 0.4387, 0.125, 0.125], ["V", "16c", 0, 0, 0], ["V", "32e", 0.203, 0.203, 0.203], ["N", "16d", 0.5, 0.5, 0.5]], "relaxed_in": "r²SCAN", "starting_structure": "a calculated one from the Alexandria database"}, "values": {"filled_shells": {"Hf 5d": {"electrons_per_atom": 2.9, "centre_eV": -1.91, "lower_mark_eV": -5.2, "upper_mark_eV": -0.4}, "V 3d": {"electrons_per_atom": 3.9, "centre_eV": -1.32, "lower_mark_eV": -2.6, "upper_mark_eV": -0.3}, "N 2p": {"electrons_per_atom": 4.1, "centre_eV": -4.89, "lower_mark_eV": -6.2, "upper_mark_eV": -2.9}}, "states_at_the_fermi_level_per_eV_per_atom": 0.81, "mean_states_per_eV_per_atom_in_ranges_from_the_fermi_level": {"−1.5 to 0 eV": 1.25, "−0.3 to 0 eV": 0.92, "0 to 0.3 eV": 0.95, "0 to 1.5 eV": 0.67}, "shares_at_the_fermi_level_percent": {"V 3d": 56, "Hf 5d": 29, "N 2p": 1, "the rest": 14}, "states_at_the_fermi_level_per_eV_per_atom_of_its_element": {"Hf 5d": 0.55, "V 3d": 1.05, "N 2p": 0.056}}, "ground_state": {"method": "r²SCAN", "program": "our DFT code", "energy_above_hull_meV_per_atom": 4, "magnetic_order": "ferrimagnetic", "kind_of_order_is_decided_in_this_method": false}, "notes_on_the_results": {"notes": ["Within 1.5 eV of the Fermi level the density of states, per eV and atom and averaged over about 0.1 eV, is highest (1.49) at −0.90 eV. It stays above half of that from −1.53 to +0.53 eV, which reaches beyond those 1.5 eV. Within 1.5 eV of the Fermi level it is lowest (0.40) at +1.05 eV.", "The remaining notes are on the crystal's structure and ground state.", "In its magnetic order, a distortion strains the crystal by up to 0.5%, which is averaged out in the structure that is given."]}, "run_times": {"this_property": ["Our DFT code, r²SCAN single point with density of states (28 atoms, 5×5×5 k-mesh, 10×10×10 k-mesh for the density of states, spin-polarised): 7.6 min on 16 vCPUs (Intel Xeon)."]}}